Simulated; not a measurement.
{"material": "ZrO2 with La on 3.12% of the cation sites and Cl on 1.56% of the anion sites, stress-free", "series": ["ZrO2 with 1 La on cation sites and 1 X on anion sites, in a cell of 32 formula units, stress-free: the element X changes", "Fluorite oxides with 1 La on cation sites and 1 Cl on anion sites, in a cell of 32 formula units, stress-free: the host changes", "ZrO2 with 1 X on cation sites and 1 Cl on anion sites, in a cell of 32 formula units, stress-free: the element X changes", "ZrO2 with n La on cation sites and n Cl on anion sites, in a cell of 32 formula units, stress-free: the number n changes"], "method": "Plane-wave PAW DFT in our DFT code, with static nuclei, in a neutral periodic cell of 32 formula units, Zr31LaO63Cl. Structures were searched with the learned potential PET-MAD, which also proposed the steps, and relaxed on r²SCAN+rVV10's forces at the k-point (¼, ¼, ¼). Values in r²SCAN, PBEsol and LDA are each relaxed again in that functional, on its own lattice, and HSE06's are single points on the r²SCAN+rVV10 structures. Energies, gaps and charges are taken on four k-points that include Γ, after a search for lower electronic states, which also tries spin in the main method, and in the others if the gap is narrow. A gap is between the last filled and the first empty level there, a defect's included. The smooth cutoff is centred at 570 eV, or 510 eV in HSE06. The cell's edges are free and its angles held. The polar phase's long axis is a, its polar and spacer layers alternate along b, and its polar axis is c. Space groups are those of the pure oxides. The starting state was tested for a plateau by relaxing its atoms further, towards 0.001 eV/Å, and then its cell if they moved, and any fall of over 0.5 meV per formula unit was kept. The reversed states and any minimum on a route weren't tested so. The cations are in one fixed quasi-random arrangement. Coordinations are Hoppe's effective ones, with their weighted bond lengths. The dopants' and vacancies' sites aren't searched again in the reversed state, so it can differ in energy. Uniform reversal is a climbing elastic band on which the rows of anions along c are held in step, as is the ions' net shift along a and b. The atoms are otherwise free. A barrier is its top over the starting state. That top wasn't tested for a second unstable direction, so a lower way may lie beside it. The polarisation is half the charge that a reversal moves along c, by Berry phases. Those phases, and the images' and the reversed state's energies, are at (¼, ¼, ¼). The steepest slope is the field along c at which the band's own path would run downhill throughout. Nothing is relaxed in a field, so it only estimates the intrinsic coercive field. Real films switch by nuclei and moving walls, at lower fields. The free path holds no atoms, and its barrier depends on the cell's size. It was searched with PET-MAD, on which its way between the saddles rests. The other methods have only the saddle that is highest in the main one.", "known_errors": ["The checks against measurements give mean differences, for r²SCAN+rVV10 unless another method is named. Our marks were set beforehand. A value's is in brackets, and changes between compositions or stresses have to be within 50% of their size, with 80% going the right way.", "The polarisation by the tetragonal route, against spontaneous ones inferred from Y-doped HfO2 films: 12% off on 3 values (mark 20%). This met our marks.", "That polarisation, against √3 times the remanent one of (111) HfO2 films with Ce, Y or Zr: 2.1 times as large on 5 values (mark 20%); the changes are 46% off; 2 of 2 go the right way. This missed our marks. A remanent value counts only the part of a film that is polar and switches.", "The steepest slope of a uniform reversal's energy against its polarisation, on the route where it's least, against the coercive fields along c of (111) HfO2 films with Ce, Y or Zr: 7.7 times as large on 5 values (mark 50%). This missed our marks. Films switch by nuclei and moving walls.", "Barriers have no measured values. Other dopants weren't checked, nor the effects of vacancies or strain.", "VASP's r²SCAN+rVV10 differs by 4% on 22 barriers (of 74 meV per formula unit on average).", "In undoped crystals, on 24 barriers (of 106 meV per formula unit on average), the differences from the RPA are 5% for r²SCAN+rVV10, 7% for r²SCAN, 5% for PBEsol, 9% for LDA and 12% for HSE06.", "The free path is searched twice, the second time harder, and the lower sound one is kept. ", "Our DFT code warns that the Berry phases' mesh is coarse, but 2×2×4 k-points changed 15 polarisations by 0.3% at most.", "Another quasi-random arrangement of the dopants changed 48 uniform barriers by 11% on average, and 37 meV per formula unit at most."], "doubts": ["Some of these results are doubtful; see the notes after them."], "starting_state": {"r²SCAN+rVV10": {"a_b_c_A": [5.303, 5.099, 5.113], "volume_per_cation_site_A3": 34.56, "by_element": {"La": {"coordination": 6.9, "bond_A": 2.398, "bader_charge_e": 2.15}, "Zr": {"coordination": 6.7, "bond_A": 2.15, "bader_charge_e": 2.68}, "O": {"coordination": 3.4, "bond_A": 2.15, "bader_charge_e": -1.34}, "Cl": {"coordination": 3.1, "bond_A": 2.502, "bader_charge_e": -0.69}}, "mean_anion_shifts_from_fluorite_A": {"tetragonal_along_a": 0.361, "polar_along_c": 0.293, "antipolar_along_c": 0.293}}, "gap_eV": {"r²SCAN+rVV10": 4.22, "HSE06": 5.32}}, "uniform_reversal": {"by the tetragonal structure": {"motion": "The threefold oxygens go back through their fluorite sites, and the same layers end polar.", "barrier_meV_per_formula_unit": {"r²SCAN+rVV10": 55.9, "r²SCAN": 53.1, "PBEsol": 52.3, "LDA": 50.7, "HSE06": 52.5}, "polarisation_uC_per_cm2": {"r²SCAN+rVV10": 51.9, "r²SCAN": 49.7, "PBEsol": 52.5, "LDA": 54.5}, "steepest_slope_as_a_field_there_and_back_MV_per_cm": {"r²SCAN+rVV10": [11.6, 10.8], "r²SCAN": [11.1, 9.8], "PBEsol": [11.5, 11.0], "LDA": [11.2, 10.7]}, "reversed_state's_energy_meV_per_formula_unit": {"r²SCAN+rVV10": 11.5, "r²SCAN": 11.1, "PBEsol": 10.5, "LDA": 11.2}, "r²SCAN+rVV10": {"band": "It began as a straight one by the undistorted tetragonal structure, since a band by way of the relaxed tetragonal minimum was higher.", "anions'_mean_travel_against_the_cations_A": 0.585, "effective_charge_of_an_anion_over_that_travel_e": -1.91, "images": {"charge_switched_uC_per_cm2": [0.0, 7.2, 14.2, 22.3, 34.0, 48.9, 51.8, 60.9, 71.5, 81.8, 89.5, 96.5, 103.7], "energy_meV_per_formula_unit": [0.0, 7.1, 23.3, 41.6, 52.0, 53.1, 52.0, 52.8, 55.8, 49.2, 33.6, 18.4, 11.5], "largest_force_left_eV_per_A": 0.04}}, "top": {"r²SCAN+rVV10": {"a_b_c_A": [5.282, 5.132, 5.125], "volume_per_cation_site_A3": 34.73, "by_element": {"La": {"coordination": 7.5, "bond_A": 2.396, "bader_charge_e": 2.15}, "Zr": {"coordination": 6.2, "bond_A": 2.14, "bader_charge_e": 2.69}, "O": {"coordination": 3.2, "bond_A": 2.144, "bader_charge_e": -1.34}, "Cl": {"coordination": 3.4, "bond_A": 2.506, "bader_charge_e": -0.69}}, "mean_anion_shifts_from_fluorite_A": {"tetragonal_along_a": 0.305, "polar_along_c": -0.105, "antipolar_along_c": -0.09}}, "gap_eV": {"r²SCAN+rVV10": 4.45, "HSE06": 5.57}}}, "with the layers changing roles": {"motion": "The spacer layers turn polar as the polar ones turn into spacers. Halfway is the Pbcn structure, or the tetragonal one where the antipolar shift vanishes.", "barrier_meV_per_formula_unit": {"r²SCAN+rVV10": 93.9, "r²SCAN": 63.5, "PBEsol": 91.7, "HSE06": 44.5}, "HSE06_along_the_band": {"about": "The r²SCAN+rVV10 top is image 6, where the start is 0. HSE06 was run on each inner image whose r²SCAN+rVV10 energy over the start is positive and exceeds 80% of HSE06's at that top, and its highest counts as its top. Its own path wasn't relaxed.", "energy_by_image_meV_per_formula_unit": {"2": 24.6, "3": 42.0, "4": 44.5, "5": 29.9, "6": 25.8, "7": 32.6, "8": 41.1, "9": 43.4, "10": 36.6, "11": 26.8}}, "another_way": "In r²SCAN+rVV10 this band keeps an antipolar shift halfway, as the Pbcn structure does. A second band to the same state, begun by the tetragonal structure, has a barrier of 55.2 meV per formula unit. So this route's other values aren't for the lowest way to that state.", "polarisation_uC_per_cm2": {"r²SCAN+rVV10": 48.5, "r²SCAN": 46.1, "PBEsol": 49.3, "LDA": 51.4}, "steepest_slope_as_a_field_there_and_back_MV_per_cm": {"r²SCAN+rVV10": [13.4, 10.0], "r²SCAN": [10.4, 6.6], "PBEsol": [13.0, 10.3]}, "reversed_state's_energy_meV_per_formula_unit": {"r²SCAN+rVV10": 32.2, "r²SCAN": 28.0, "PBEsol": 28.6, "LDA": 32.5}, "no_field": "In LDA the band takes another way, or is too irregular for one.", "antipolar_shift_near_halfway_A": {"r²SCAN+rVV10": 0.34, "r²SCAN": 0.37, "PBEsol": 0.34, "LDA": 0.03}, "r²SCAN+rVV10": {"anions'_mean_travel_against_the_cations_A": 0.542, "effective_charge_of_an_anion_over_that_travel_e": -1.93, "images": {"charge_switched_uC_per_cm2": [0.0, 9.9, 21.5, 32.8, 43.5, 52.1, 51.8, 53.0, 59.4, 66.6, 76.1, 87.2, 97.1], "energy_meV_per_formula_unit": [0.0, 11.6, 41.5, 72.1, 90.4, 93.6, 94.1, 93.4, 90.7, 80.2, 60.4, 40.3, 32.2], "largest_force_left_eV_per_A": 0.05}}, "top": {"r²SCAN+rVV10": {"a_b_c_A": [5.715, 5.026, 5.239], "volume_per_cation_site_A3": 37.62, "by_element": {"La": {"coordination": 6.1, "bond_A": 2.375, "bader_charge_e": 2.19}, "Zr": {"coordination": 5.7, "bond_A": 2.096, "bader_charge_e": 2.69}, "O": {"coordination": 2.8, "bond_A": 2.099, "bader_charge_e": -1.35}, "Cl": {"coordination": 3.2, "bond_A": 2.553, "bader_charge_e": -0.72}}, "mean_anion_shifts_from_fluorite_A": {"tetragonal_along_a": 0.557, "polar_along_c": 0.006, "antipolar_along_c": 0.364}}, "gap_eV": {"r²SCAN+rVV10": 4.59, "HSE06": 5.7}}}, "across the cation planes": {"motion": "The threefold oxygens go on through a plane of cations, by the Pbcm structure. That moves charge the opposite way to the other two routes.", "barrier_meV_per_formula_unit": {"r²SCAN+rVV10": 127.5, "r²SCAN": 138.3, "PBEsol": 130.3, "LDA": 129.0, "HSE06": 156.9}, "polarisation_uC_per_cm2": {"r²SCAN+rVV10": 63.9, "r²SCAN": 65.3, "PBEsol": 63.9, "LDA": 63.6}, "steepest_slope_as_a_field_there_and_back_MV_per_cm": {"r²SCAN+rVV10": [13.9, 12.8], "r²SCAN": [14.6, 13.5], "PBEsol": [14.5, 13.5], "LDA": [15.1, 14.0]}, "reversed_state's_energy_meV_per_formula_unit": {"r²SCAN+rVV10": 18.0, "r²SCAN": 18.6, "PBEsol": 17.1, "LDA": 17.2}, "r²SCAN+rVV10": {"anions'_mean_travel_against_the_cations_A": 0.68, "effective_charge_of_an_anion_over_that_travel_e": -2.03, "images": {"charge_switched_uC_per_cm2": [0.0, 8.2, 18.8, 32.3, 48.0, 65.5, 81.5, 95.8, 108.3, 119.0, 127.7], "energy_meV_per_formula_unit": [0.0, 7.6, 32.7, 73.1, 111.6, 127.2, 115.0, 84.6, 50.4, 25.9, 18.0], "largest_force_left_eV_per_A": 0.04}}, "top": {"r²SCAN+rVV10": {"a_b_c_A": [5.328, 5.03, 5.053], "volume_per_cation_site_A3": 33.86, "by_element": {"La": {"coordination": 6.8, "bond_A": 2.401, "bader_charge_e": 2.13}, "Zr": {"coordination": 6.1, "bond_A": 2.131, "bader_charge_e": 2.67}, "O": {"coordination": 3.1, "bond_A": 2.123, "bader_charge_e": -1.34}, "Cl": {"coordination": 3.5, "bond_A": 2.558, "bader_charge_e": -0.71}}, "mean_anion_shifts_from_fluorite_A": {"tetragonal_along_a": 0.372, "polar_along_c": 0.635, "antipolar_along_c": 0.636}}, "gap_eV": {"r²SCAN+rVV10": 4.18, "HSE06": 5.23}}}}, "easiest_uniform_route": {"r²SCAN+rVV10": "with the layers changing roles or by the tetragonal structure (within 2 meV)", "note": "r²SCAN+rVV10 counts the second band with the layers changing roles. The other methods have only the first bands."}, "lowest_free_path_found": {"search": "PET-MAD relaxed 14 paths, towards 3 reversed states. The one that was kept, by its r²SCAN+rVV10 top, began as the route with the layers changing roles, taken as a moving front. It has 2 high summits in PET-MAD, of which r²SCAN+rVV10 refined 2. No path began from the second, lower band with the layers changing roles, which might have led to a lower one.", "barrier_meV_per_formula_unit": {"r²SCAN+rVV10": 49.0, "r²SCAN": 42.9, "PBEsol": 45.8, "LDA": 47.9, "HSE06": 41.2}, "r²SCAN+rVV10": {"barrier_eV_per_cell": 1.57, "barrier_over_the_lowest_uniform_one": 0.89, "rows_of_oxygen_at_the_top": {"under a fifth of the way": 2, "on their way": 6, "over four fifths of the way": 8}}, "top": {"r²SCAN+rVV10": {"a_b_c_A": [5.323, 5.123, 5.131], "volume_per_cation_site_A3": 34.98, "by_element": {"La": {"coordination": 7.7, "bond_A": 2.416, "bader_charge_e": 2.17}, "Zr": {"coordination": 6.2, "bond_A": 2.134, "bader_charge_e": 2.68}, "O": {"coordination": 3.1, "bond_A": 2.138, "bader_charge_e": -1.34}, "Cl": {"coordination": 3.8, "bond_A": 2.572, "bader_charge_e": -0.7}}, "mean_anion_shifts_from_fluorite_A": {"tetragonal_along_a": 0.329, "polar_along_c": -0.106, "antipolar_along_c": 0.12}}, "gap_eV": {"r²SCAN+rVV10": 4.47, "HSE06": 5.59}}}, "changes": {"from": "ZrO2, stress-free", "the barrier to uniform reversal by the tetragonal structure, in meV per formula unit": {"r²SCAN+rVV10": 13.7, "r²SCAN": 12.3, "PBEsol": 10.8, "LDA": 11.7, "HSE06": 11.4, "methods_agree_on_the_sign": "yes"}, "the barrier to uniform reversal with the layers changing roles, in meV per formula unit": {"r²SCAN+rVV10": -15.2, "r²SCAN": -15.7, "PBEsol": -16.3, "HSE06": -15.0, "methods_agree_on_the_sign": "yes among these, but there is no value in LDA", "note": "The other case's record lists a doubt on this."}, "the barrier to uniform reversal across the cation planes, in meV per formula unit": {"r²SCAN+rVV10": -1.6, "r²SCAN": -4.1, "PBEsol": -4.5, "LDA": -1.7, "HSE06": -6.9, "methods_agree_on_the_sign": "too close to tell"}, "the barrier on the lowest free path found, in meV per formula unit": {"r²SCAN+rVV10": 6.8, "r²SCAN": 2.1, "PBEsol": 4.2, "LDA": 9.6, "HSE06": 0.3, "methods_agree_on_the_sign": "too close to tell", "note": "The two paths lead to different reversed states, by different routes, which the methods can rank differently. The two paths differ in kind, as only one has its rows in step at its top."}, "the polarisation that reverses by the tetragonal structure, in μC/cm²": {"r²SCAN+rVV10": -1.8, "r²SCAN": -2.0, "PBEsol": -2.0, "LDA": -1.9, "methods_agree_on_the_sign": "yes"}, "the polarisation that reverses across the cation planes, in μC/cm²": {"r²SCAN+rVV10": -2.6, "r²SCAN": -2.5, "PBEsol": -2.3, "LDA": -2.5, "methods_agree_on_the_sign": "yes"}}, "r²SCAN+rVV10_structure_at_the_top_by_the_tetragonal_structure": {"cell_A": [[10.564, 0.0, 0.0], [0.0, 10.263, 0.0], [0.0, 0.0, 10.251]], "fractional_positions": {"La": "0.9988 0.9952 0.0218", "Zr": "0.9712 0.0425 0.5131; 0.0024 0.2574 0.2703; 0.0153 0.2505 0.7788; 0.9922 0.4983 0.0359; 0.9952 0.5105 0.5302; 0.0119 0.7525 0.2851; 0.0009 0.7223 0.8016; 0.2582 0.9932 0.2694; 0.2603 0.0065 0.7780; 0.2509 0.2447 0.0259; 0.2438 0.2469 0.5207; 0.2600 0.4956 0.2727; 0.2601 0.4994 0.7752; 0.2487 0.7425 0.0309; 0.2596 0.7377 0.5179; 0.4996 0.9986 0.0218; 0.4895 0.0038 0.5247; 0.5074 0.2460 0.2690; 0.5053 0.2457 0.7780; 0.5013 0.5011 0.0246; 0.4974 0.4983 0.5199; 0.5128 0.7462 0.2732; 0.5012 0.7471 0.7755; 0.7553 0.0035 0.2738; 0.7473 0.0035 0.7754; 0.7492 0.2469 0.0260; 0.7344 0.2563 0.5313; 0.7637 0.5121 0.2817; 0.7520 0.5021 0.7753; 0.7432 0.7517 0.0214; 0.7407 0.7538 0.5306", "O": "0.1564 0.1232 0.1540; 0.0943 0.1318 0.3952; 0.1417 0.1223 0.6425; 0.1215 0.1231 0.8876; 0.0953 0.3609 0.1307; 0.1618 0.3680 0.3832; 0.0854 0.3696 0.6341; 0.1675 0.3604 0.8811; 0.1538 0.6092 0.1507; 0.1070 0.6224 0.4051; 0.1511 0.6202 0.6550; 0.1068 0.6043 0.9091; 0.1112 0.8520 0.1475; 0.1718 0.8596 0.3841; 0.1555 0.8538 0.8842; 0.4021 0.1261 0.1476; 0.3452 0.1191 0.4016; 0.3923 0.1288 0.6517; 0.3613 0.1316 0.8993; 0.3471 0.3808 0.1347; 0.4107 0.3739 0.3861; 0.3380 0.3842 0.6309; 0.4137 0.3874 0.8827; 0.4035 0.6272 0.1493; 0.3595 0.6182 0.3978; 0.4013 0.6273 0.6465; 0.3545 0.6308 0.8982; 0.3504 0.8816 0.1314; 0.4140 0.8741 0.3868; 0.3349 0.8836 0.6325; 0.4031 0.8879 0.8801; 0.6477 0.1142 0.1453; 0.5962 0.1211 0.3988; 0.6384 0.1221 0.6498; 0.6046 0.1228 0.8999; 0.5922 0.3571 0.1270; 0.6592 0.3722 0.3833; 0.5873 0.3659 0.6360; 0.6608 0.3663 0.8828; 0.6536 0.6159 0.1476; 0.6067 0.6213 0.4008; 0.6474 0.6231 0.6524; 0.6028 0.6233 0.8992; 0.5919 0.8595 0.1306; 0.6629 0.8646 0.3803; 0.5823 0.8638 0.6330; 0.6451 0.8723 0.8877; 0.8878 0.1445 0.1528; 0.8410 0.1449 0.3968; 0.8870 0.1611 0.6439; 0.8507 0.1299 0.8883; 0.8405 0.3905 0.1365; 0.9160 0.4002 0.3799; 0.8305 0.4063 0.6224; 0.9123 0.3794 0.8873; 0.9059 0.6325 0.1544; 0.8554 0.6456 0.4021; 0.8964 0.6431 0.6521; 0.8536 0.6176 0.9065; 0.8343 0.8772 0.1399; 0.9194 0.9067 0.3719; 0.8206 0.9155 0.6129; 0.8836 0.8616 0.8723", "Cl": "0.0745 0.8658 0.6278"}}, "notes_on_the_results": {"doubts": ["In LDA the band with the layers changing roles settled on another way than in r²SCAN+rVV10, so its top (53.2 meV per formula unit) isn't counted as this route's barrier.", "In r²SCAN+rVV10 the band with the layers changing roles turns sharply at its highest image, which thus wasn't climbing when the band ended. So that barrier is only that image's height, and may be no saddle's.", "The free path's top lies at 2.19 eV a cell in PET-MAD and 1.56 in r²SCAN+rVV10, where an atom has moved 0.54 Å from the path. So the search is a poor guide here, and it wasn't tested that this saddle still joins the two states."]}, "run_times": ["tighter r²SCAN+rVV10 relaxations of the phases in our DFT code, 4 runs (96 atoms): 50 to 68 s each on 8 vCPUs (AMD EPYC 9755).", "one route's r²SCAN+rVV10 relaxations and elastic bands in our DFT code, with starts and steps from PET-MAD, 5 runs (96 atoms): 614 to 1,356 s each on 8 vCPUs (AMD EPYC 9755).", "a search for paths with PET-MAD, and its r²SCAN+rVV10 saddles in our DFT code, 2 runs (96 atoms): 1,053 to 1,724 s each on 16 vCPUs (Intel Xeon 6975P-C).", "r²SCAN+rVV10 single points in our DFT code, with a search for lower electronic states and Bader charges (96 atoms): 1,391 s on 8 vCPUs (AMD EPYC 9755).", "the phases, bands and saddle relaxed again in r²SCAN, in our DFT code, with steps from PET-MAD (96 atoms): 1,649 s on 8 vCPUs (AMD EPYC 9755).", "tighter r²SCAN relaxations of the phases in our DFT code (96 atoms): 278 s on 8 vCPUs (AMD EPYC 9755).", "r²SCAN single points in our DFT code, with a search for lower electronic states (96 atoms): 765 s on 8 vCPUs (AMD EPYC 9755).", "the phases, bands and saddle relaxed again in PBEsol, in our DFT code, with steps from PET-MAD (96 atoms): 1,401 s on 8 vCPUs (AMD EPYC 9755).", "tighter PBEsol relaxations of the phases in our DFT code (96 atoms): 166 s on 8 vCPUs (AMD EPYC 9755).", "PBEsol single points in our DFT code, with a search for lower electronic states (96 atoms): 138 s on 8 vCPUs (AMD EPYC 9755).", "the phases, bands and saddle relaxed again in LDA, in our DFT code, with steps from PET-MAD (96 atoms): 2,133 s on 8 vCPUs (AMD EPYC 9755).", "tighter LDA relaxations of the phases in our DFT code (96 atoms): 152 s on 8 vCPUs (AMD EPYC 9755).", "LDA single points in our DFT code, with a search for lower electronic states (96 atoms): 148 s on 8 vCPUs (AMD EPYC 9755).", "HSE06 single points in our DFT code, with a search for lower electronic states, 2 runs (96 atoms): 59 to 84 s each on one H100.", "r²SCAN+rVV10 single points in our DFT code, with a search for lower electronic states and Berry phases (96 atoms): 1,998 s on 8 vCPUs (AMD EPYC 9755).", "r²SCAN single points in our DFT code, with a search for lower electronic states and Berry phases (96 atoms): 2,233 s on 8 vCPUs (AMD EPYC 9755).", "PBEsol single points in our DFT code, with a search for lower electronic states and Berry phases (96 atoms): 468 s on 8 vCPUs (AMD EPYC 9755).", "LDA single points in our DFT code, with a search for lower electronic states and Berry phases (96 atoms): 500 s on 8 vCPUs (AMD EPYC 9755).", "r²SCAN+rVV10 single points in our DFT code, with a search for lower electronic states (96 atoms): 161 s on 8 vCPUs (AMD EPYC 9755)."]}